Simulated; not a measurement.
{"formula": "RuAs2", "space_group": "Pnnm", "property": "the gap in a hybrid whose exact exchange follows the crystal's screening at every distance", "method": {"name": "a range-separated dielectric-dependent hybrid, starting from the crystal as relaxed in r²SCAN", "program": "dft", "run_in": "DD-RSH-CAM with spin–orbit coupling", "in_general": "DD-RSH-CAM (Chen et al., 2018, Phys. Rev. Materials 2, 073803) has full exact exchange at short range, and at long range a share 1/ε∞, by r²SCAN. Elements beyond Ni bring spin–orbit coupling, except beside some lanthanides. Zero-point motion is omitted. On 37 semiconductors without O or Cu, at measured cells, its mean error was 0.16 eV, and plain HSE06's 0.22. Many oxides' gaps are 0.5 to 1 eV too wide. The DFT code gives the permittivity, the screening and the levels. Our own scripts fit the range, and find the band edges, taking levels between the k-mesh's points from a like hybrid of shorter range.", "caveats": ["Where a band edge is made of d levels whose shell isn't full, DD-RSH-CAM's gap can be far too wide: by 1 to 3 eV in the monoxides from MnO to NiO (Liu et al., 2020, J. Phys.: Condens. Matter 32, 015502). In our tests it is 0.7 eV too wide in TiO₂, whose shell is empty, and in LiCoO₂, whose cobalt has no moment, it is 6.5 eV where HSE06 gives 4.2."]}, "notes": ["The DFT code calculated the crystal as relaxed in r²SCAN, with no atom moved, and made its orbitals self-consistent in the dielectric-dependent hybrid DD-RSH-CAM. Here its share of exact exchange falls from 100% at short range to 5.1% at long range, and the rest is PBE's. The share is half way down when two electrons are 0.34 Å apart.", "Where a band edge is made of d levels whose shell isn't full, DD-RSH-CAM's gap can be far too wide: by 1 to 3 eV in the monoxides from MnO to NiO (Liu et al., 2020, J. Phys.: Condens. Matter 32, 015502). In our tests it is 0.7 eV too wide in TiO₂, whose shell is empty, and in LiCoO₂, whose cobalt has no moment, it is 6.5 eV where HSE06 gives 4.2."], "structure": {"cell": {"a": 5.435, "b": 6.202, "c": 3.001}, "sites": [["Ru", "2a", 0, 0, 0], ["As", "4g", 0.1708, 0.3668, 0]], "relaxed_in": "r²SCAN", "starting_structure": "a measured one from the Crystallography Open Database"}, "values": {"band_gap_by_DD-RSH-CAM_in_eV": 0.77, "excess_of_the_least_direct_gap_over_the_band_gap_by_DD-RSH-CAM_in_eV": 0.58, "electronic_permittivity_by_r²SCAN": 19.77, "inverse_range_of_the_screening_in_Å⁻¹": 1.42}, "notes_on_the_results": {"notes": ["The share at long range is the inverse of the electronic permittivity, which by perturbation theory in r²SCAN is 19.8, the mean of the principal values 16.5, 19.7 and 23.1.", "The inverse range, μ = 1.42 Å⁻¹, is fitted to the screening, as calculated at 418 wavevectors in the random-phase approximation on r²SCAN's bands.", "Band gap in DD-RSH-CAM, with spin–orbit coupling: 0.77 eV, indirect, from a point near k = (0.5, 0.5, 0.16) to a point near k = (0, 0, 0.25). The least direct gap is 1.35 eV, at a point near k = (0, 0.24, 0.25). Without the coupling the band gap is 0.76 eV. Here k is in the reciprocal axes of the conventional cell."]}, "run_times": {"this_calculation": ["r²SCAN DFPT permittivity and Born charges with their ground state (6 atoms, 224 k-points, further k-points of its own for the field's response): 25 s on 16 vCPUs (Intel Xeon).", "RPA@r²SCAN dielectric matrix at one q-point with its ground state (6 atoms, 4 k-points, 908 empty bands, 150 eV screening cutoff): 6 s on 16 vCPUs (AMD EPYC).", "DD-RSH-CAM single point (6 atoms, 225 k-points): 19 s on 16 vCPUs (AMD EPYC).", "DD-RSH-CAM's screened stand-in single point with band energies (6 atoms, 225 k-points, bands at 10 k-points): 93 s on 16 vCPUs (AMD EPYC).", "r²SCAN+SOC single point with band energies (6 atoms, 108 k-points, with a search for the band edges over many further k-points): 6 s on 16 vCPUs (AMD EPYC).", "DD-RSH-CAM+SOC single point (6 atoms, 225 k-points): 3.0 min on 16 vCPUs (AMD EPYC).", "DD-RSH-CAM's screened stand-in+SOC single point with band energies (6 atoms, 225 k-points, bands at 3 k-points): 15 min on 16 vCPUs (Intel Xeon).", "Together these used 5.5 vCPU-hours."]}}